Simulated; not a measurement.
{"title": "Be dissolved in θ-TaN", "series": ["Be in conducting nitrides, between the sites", "Be in conducting nitrides, on a metal's site", "Be in conducting nitrides, on a non-metal's site", "Guests in θ-TaN, between the sites", "Guests in θ-TaN, on the N site", "Guests in θ-TaN, on the Ta site"], "method": "Plane-wave PAW DFT in our DFT code, in a neutral periodic cell of the ideal crystal, of fixed size, at 0 K, with no zero-point energy or spin–orbit coupling. The learned potential PET-OMat-S 1.0 proposed starting structures, and gives none of the values. r²SCAN relaxed them with quicker settings: a 2×2×2 k-mesh, a smearing of 0.2 eV, coarser grids, larger cores for a host's late metals, and plane waves that fade out around 390 eV. r²SCAN's energies are single points at those structures, on a 6×6×6 mesh (interpolated from a coarser one) with that cutoff at 510 eV and a search for lower electronic and magnetic states, and are extrapolated from a smearing of 0.1 eV to none. PBEsol, RPBE and optB86b-vdW gave single points on the coarse mesh, with spin only where r²SCAN has moments and with those structures stretched to each one's own lattice, and take r²SCAN's correction for the mesh. Tantalum has 13 valence electrons.", "definitions": "A solution energy is that of putting one guest atom in the crystal, and is positive where that costs energy. The guest comes from hexagonal close-packed Be. A removed host atom goes to a reservoir at either of two limits. Each is where the host meets that pure element (body-centred cubic Ta; N₂ gas) or, if that comes first, where the other element's vacancies cost nothing. Each method has its own limits, which are named as in r²SCAN. These are outer bounds, which ignore antisites, the host's other compounds and any that the guest would form. A relaxation volume is by how much the defect would swell the crystal at a fixed shape (which the bulk modulus also assumes), from the cell's pressure. The strain energy is roughly what that swelling would take off the solution energy, and hasn't been taken off. A route's highest saddle includes the making of any vacancy, and so is its activation energy in equilibrium, along its easiest direction. Routes and sites that aren't listed aren't compared, and may be lower.", "known_errors": "These solution energies haven't been checked against measurements. Interstitials' barriers in compounds haven't been checked against measurements. In compounds, activation energies were on average 51% off the measured ones, and 9 of 10 were too high. That misses our mark for the values. In tests, a final mesh 1.6 times as dense moved 9 solution energies by 0.03 eV on average (0.9% of their size, and 0.06 eV at most). Cells of twice the size moved 15 solution energies by 0.05 eV on average (1.4% of their size, and 0.19 eV at most). VASP in our DFT code's place moved 9 solution energies by 0.01 eV on average (0.3% of their size, and 0.03 eV at most).", "doubts": ["Some of these results are doubtful; see the notes after them."], "host": {"name": "θ-TaN", "structure": "WC type", "space_group": "P-6m2 (187)", "r²SCAN lattice constants, Å": [2.936, 2.936, 2.885], "r²SCAN bulk modulus, GPa": 357, "supercell": "128 sites, at least 11.54 Å from their images", "formation energy, eV per atom": {"r²SCAN": -1.33, "PBEsol": -1.33, "RPBE": -0.94, "optB86b-vdW": -1.33}, "r²SCAN mean Bader charges, e": {"Ta": 1.66, "N": -1.66}, "r²SCAN chemical potentials, in eV from the pure elements'": {"Ta-rich": {"Ta": 0.0, "N": -2.65}, "N-rich": {"Ta": -2.65, "N": 0.0}}}, "sites": {"on the Ta site": {"solution energy, eV": {"against pure Ta": {"r²SCAN": 3.69, "PBEsol": 3.47, "RPBE": 3.13, "optB86b-vdW": 3.43}, "Ta-rich": {"r²SCAN": 3.69, "PBEsol": 3.47, "RPBE": 3.13, "optB86b-vdW": 3.43}, "N-rich": {"r²SCAN": 1.04, "PBEsol": 0.8, "RPBE": 1.24, "optB86b-vdW": 0.76}}, "agreement": "r²SCAN, PBEsol, RPBE and optB86b-vdW put its value against pure Ta from 3.13 to 3.69 eV, a spread of 15% of r²SCAN's value.", "in r²SCAN": {"guest's nearest atoms' distances, Å": {"N": [1.84, 1.84, 1.84], "Ta": [2.32]}, "guest's Bader charge, e": 1.64, "guest's Bader volume, Å³": 2.5, "guest's moment, μB": 0.02, "relaxation volume, Å³": -2.8, "those distances in the perfect crystal, Å": {"N": [2.23, 2.23, 2.23, 2.23, 2.23, 2.23], "Ta": [2.88, 2.88]}, "guest's distance from the site, Å": 0.63, "largest move of a host atom, Å": 0.09, "strain energy of the fixed cell, eV": 0.01, "atoms around the guest (x y z from it, Å)": "N 0.01 1.63 -0.84; N -1.41 -0.82 -0.84; N 1.42 -0.82 -0.84; Ta 0.01 0.00 -2.32; N 0.01 1.76 2.14; N -1.52 -0.89 2.14; N 1.53 -0.89 2.13; Ta -2.89 -0.02 0.63; Ta -1.43 2.51 0.63; Ta 1.45 2.51 0.63; Ta -1.45 -2.51 0.63; Ta 2.90 -0.02 0.63; Ta 1.47 -2.51 0.63; Ta 0.01 -0.01 3.42; N -2.91 1.68 -0.81; N 2.93 1.68 -0.81; N 0.01 -3.38 -0.81"}}, "on the N site": {"solution energy, eV": {"against pure N": {"r²SCAN": 6.62, "PBEsol": 6.41, "RPBE": 5.45, "optB86b-vdW": 6.34}, "Ta-rich": {"r²SCAN": 3.96, "PBEsol": 3.75, "RPBE": 3.56, "optB86b-vdW": 3.67}, "N-rich": {"r²SCAN": 6.62, "PBEsol": 6.41, "RPBE": 5.45, "optB86b-vdW": 6.34}}, "agreement": "r²SCAN, PBEsol, RPBE and optB86b-vdW put its value against pure N from 5.45 to 6.62 eV, a spread of 18% of r²SCAN's value.", "in r²SCAN": {"guest's nearest atoms' distances, Å": {"Ta": [2.26, 2.26, 2.26, 2.26, 2.26, 2.26], "N": [2.91, 2.91]}, "guest's Bader charge, e": 1.14, "guest's Bader volume, Å³": 2.9, "guest's moment, μB": 0.0, "relaxation volume, Å³": 5.8, "those distances in the perfect crystal, Å": {"Ta": [2.23, 2.23, 2.23, 2.23, 2.23, 2.23], "N": [2.88, 2.88]}, "guest's distance from the site, Å": 0.0, "largest move of a host atom, Å": 0.04, "strain energy of the fixed cell, eV": 0.03, "atoms around the guest (x y z from it, Å)": "Ta -1.50 0.86 1.45; Ta -1.50 0.86 -1.45; Ta 1.50 0.86 -1.45; Ta 1.50 0.86 1.45; Ta 0.00 -1.74 -1.45; Ta 0.00 -1.74 1.45; N 0.00 0.00 -2.91; N 0.00 0.00 2.91; N -1.49 2.56 0.00; N 1.49 2.56 0.00; N -2.97 0.01 0.00; N 2.97 0.01 0.00; N -1.48 -2.58 0.00; N 1.48 -2.58 0.00"}}, "added, as an interstitial": {"solution energy, eV": {"r²SCAN": 3.26, "PBEsol": 3.04, "RPBE": 3.12, "optB86b-vdW": 3.07}, "agreement": "r²SCAN, PBEsol, RPBE and optB86b-vdW put it from 3.04 to 3.26 eV, a spread of 7% of r²SCAN's value.", "in r²SCAN": {"form": "The guest lies off the sites, 1.7 Å from the nearest.", "guest's nearest atoms' distances, Å": {"N": [1.68, 1.68, 1.68]}, "guest's Bader charge, e": 1.06, "guest's Bader volume, Å³": 3.0, "guest's moment, μB": 0.0, "relaxation volume, Å³": 6.0, "atoms around the guest (x y z from it, Å)": "N 1.45 0.84 0.00; N 0.00 -1.68 0.00; N -1.45 0.84 0.00; Ta 1.52 -0.88 -1.49; Ta 0.00 1.76 -1.49; Ta -1.52 -0.88 -1.49; Ta 1.52 -0.88 1.50; Ta 0.00 1.76 1.50; Ta -1.52 -0.88 1.50; N 0.00 -1.70 -2.90; N 1.47 0.85 -2.90; N -1.47 0.85 -2.90; N 0.00 -1.70 2.90; N 1.47 0.85 2.90; N -1.47 0.85 2.90; N 2.94 -1.70 0.00; N -2.94 -1.70 0.00; N 0.00 3.39 0.00", "strain energy of the fixed cell, eV": 0.03}}}, "compared": {"Ta-rich": {"lowest of these sites": {"r²SCAN": "interstitial", "PBEsol": "interstitial", "RPBE": "interstitial", "optB86b-vdW": "interstitial"}, "each route's highest saddle over the guest on its lowest site, eV": {"as an interstitial": {"r²SCAN": 4.45, "PBEsol": 4.36, "RPBE": 3.92, "optB86b-vdW": 4.21}, "by Ta vacancies": {"r²SCAN": 5.69, "PBEsol": 5.76, "RPBE": 4.43, "optB86b-vdW": 5.66}, "by N vacancies": {"r²SCAN": 6.25, "PBEsol": 5.85, "RPBE": 5.4, "optB86b-vdW": 5.76}}, "lowest of these routes": {"r²SCAN": "as an interstitial", "PBEsol": "as an interstitial", "RPBE": "as an interstitial", "optB86b-vdW": "as an interstitial"}}, "N-rich": {"lowest of these sites": {"r²SCAN": "Ta site", "PBEsol": "Ta site", "RPBE": "Ta site", "optB86b-vdW": "Ta site"}, "each route's highest saddle over the guest on its lowest site, or in a pair with a vacancy where that lies lower, eV": {"as an interstitial": {"r²SCAN": 7.23, "PBEsol": 6.82, "RPBE": 5.95, "optB86b-vdW": 6.85}, "by Ta vacancies": {"r²SCAN": 3.16, "PBEsol": 2.89, "RPBE": 2.68, "optB86b-vdW": 2.96}, "by N vacancies": {"r²SCAN": 14.34, "PBEsol": 13.64, "RPBE": 11.21, "optB86b-vdW": 13.73}}, "such a pair's depth under the lowest site, with its vacancy paid for and with no clusters, eV": {"on Ta sites": {"r²SCAN": 0.56, "PBEsol": 0.22, "RPBE": 0.15, "optB86b-vdW": 0.34}}, "lowest of these routes": {"r²SCAN": "by Ta vacancies", "PBEsol": "by Ta vacancies", "RPBE": "by Ta vacancies", "optB86b-vdW": "by Ta vacancies"}}}, "notes_on_the_results": {"doubts": ["In r²SCAN the guest and a vacancy on the N sites still attract by 0.43 eV when 5.09 Å apart. If that comes from the cell's size, that site's solution, binding and activation energies are off by up to as much.", "The route by Ta vacancies has doubts, which its own record lists.", "The route by N vacancies has doubts, which its own record lists."]}, "run_times": ["r²SCAN relaxation of the perfect supercell, in our DFT code (128 atoms): 56 s on 16 vCPUs (AMD EPYC).", "r²SCAN single points at the full cutoff, on the fine mesh with a search for lower electronic states, and on the coarse mesh, in our DFT code (128 atoms): 532 s on 16 vCPUs (AMD EPYC).", "single points in PBEsol, RPBE, optB86b-vdW, in our DFT code (128 atoms): 117 s on 8 vCPUs (AMD EPYC).", "relaxations of a reference crystal or molecule in each functional, in our DFT code, 8 runs (1 to 2 atoms): 5 to 23 s each on 8 vCPUs (AMD EPYC).", "a search for single sites' forms with the learned potential PET-OMat-S 1.0, which only proposes structures, 2 runs (128 atoms): 51 to 142 s each on 4 vCPUs (AMD EPYC).", "r²SCAN relaxations of one site, in our DFT code, 2 runs (128 atoms): 104 to 130 s each on 8 vCPUs (AMD EPYC 9755, Intel Xeon 6975P-C).", "r²SCAN single points at the full cutoff, on the fine mesh with a search for lower electronic states, and on the coarse mesh, in our DFT code, 5 runs (128 to 129 atoms): 31 to 94 s each on one H100.", "single points in PBEsol, RPBE, optB86b-vdW, in our DFT code, 3 runs (128 to 129 atoms): 14 to 28 s each on one H100.", "a search for forms and paths with the learned potential PET-OMat-S 1.0, which only proposes structures (129 atoms): 702 s on 8 vCPUs (Intel Xeon).", "a stretch of the search for the lowest path, which is many r²SCAN relaxations and elastic bands, in our DFT code, 2 runs (129 atoms): 118 to 368 s each on one H100.", "a search for forms and paths with the learned potential PET-MAD-S 1.6, which only proposes structures (129 atoms): 11,942 s on 8 vCPUs (AMD EPYC)."]}